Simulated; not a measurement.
{"formula": "AgAlS2", "space_group": "P3m1", "property": "barrier to an ion's migration", "of": {"ion": "Ag", "charge": 1, "mechanism": "interstitial", "path": "the easiest"}, "method": {"name": "a search for hops in the learned potential PET-MAD, which gave no path to be calculated in r²SCAN", "program": "UPET 0.3.1 and ASE 3.30", "known_error": "For insulators' own interstitials we have compared only four barriers with measurements, and plain r²SCAN was 0.2 to 0.4 eV too low for F in three fluorites, and 0.06 for Ag in AgBr."}, "notes": ["Within one search, any second potential only recalculates the energies, with no atom moved, and its figures aren't given here.", "The remaining notes are on the crystal's structure and ground state.", "The measured crystal that matches it was made under high pressure, and may be only metastable at normal pressure.", "A real form can lie above another if it is made at high pressure or temperature. DFT can also misrank two forms, as r²SCAN puts rutile above anatase, and hcp Co above bcc.", "r²SCAN puts Cu's and Ag's filled d levels too high, so such a compound's gap is typically 0.6 to 1.1 eV too narrow, and can close."], "structure": {"cell": {"a": 3.517, "c": 6.852}, "sites": [["Ag", "1a", 0, 0, 0], ["Al", "1b", "1/3", "2/3", 0.4652], ["S", "1a", 0, 0, 0.6462], ["S", "1c", "2/3", "1/3", 0.2614]], "relaxed_in": "r²SCAN", "starting_structure": "a measured one from the Crystallography Open Database"}, "values": {"barrier_eV": null}, "ground_state": {"method": "r²SCAN", "program": "dft", "energy_above_hull_meV_per_atom": 74, "magnetic_order": "none"}, "notes_on_the_results": {"notes": ["No barrier is given, since the perfect crystal is unstable in the learned potential PET-MAD: relaxed from small random shifts, its atoms end up to 1.1 Å from their sites, and its energy falls by 3 meV per atom, which is too far for the search to follow hops between those sites. That rests on structures that the potential relaxed and DFT didn't.", "The remaining notes are on the crystal's structure and ground state.", "The crystal lies 74 meV per atom above another structure of this formula, a measured one (COD 1509153) in space group I-42d."]}, "run_times": {"this_property": ["The learned potential PET-MAD, relaxations and nudged elastic bands for an interstitial's hops, unfinished (49 atoms): 37 s on 16 vCPUs (AMD EPYC)."]}}